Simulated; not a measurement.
{"formula": "Y2MoRu3", "space_group": "R-3m", "property": "magnetic ground state among collinear orders", "method": {"name": "r²SCAN", "program": "dft", "known_error": "On metals with no moment on V to Ni or in an f shell in our tests, it told rightly whether a magnet has a net moment or is an antiferromagnet in 4 of 7, gave moments to 7 of 18 that have no magnetic order, and made weak magnets' moments several times too large. Its competing phases and elements may have used any of our builds. Put on one zero, their energies agreed within 0.13 meV per atom in nine of ten, but about one magnetic run in fifty ended in another state."}, "notes": ["The moments are spins alone, and a site's is that within a sphere whose radius is about 0.4 of its atom's shortest bond."], "caution": "Some of these results are doubtful; see the notes after them.", "structure": {"cell": {"a": 5.607, "c": 12.022}, "sites": [["Y", "6c", 0, 0, 0.3718], ["Mo", "3a", 0, 0, 0], ["Ru", "9d", 0.5, 0, 0.5]], "relaxed_in": "r²SCAN", "starting_structure": "a calculated one from the Alexandria database"}, "values": {"magnetic_order": "ferromagnetic", "kind_of_order_is_decided_in_this_method": false, "net_moment_μB_per_formula_unit": 0.76, "magnetisation_T": 0.082, "site_moments_μB": {"Y": -0.03, "Mo": -0.04, "Ru": 0.31}, "spin_polarisation_at_fermi_level_percent": -8, "list_of_orders": [{"order": "spins opposed in all of the Ru–Ru pairs at 4.31 Å", "energy_meV_per_magnetic_atom": -0.6}, {"order": "parallel spins", "energy_meV_per_magnetic_atom": 0}, {"order": "no moments", "energy_meV_per_magnetic_atom": 8.1}]}, "ground_state": {"method": "r²SCAN", "program": "dft", "energy_above_hull_meV_per_atom": 0}, "notes_on_the_results": {"notes": ["By their coarse meshes of k-points, the list's energies can be several meV off.", "The polarisation is averaged over about 0.1 eV, and is negative since it favours the minority spin.", "The magnetic order is undecided, since the lowest states are too close to rank with confidence. One of them has opposed spins and no net moment, and the values are for another. DFT often gives a metal weak moments that the real one lacks, so this one's may not be real.", "This is the lowest state found from seven collinear starts. The list's distances and energies, per Ru, are from rougher runs with fewer k-points, on the structure relaxed from parallel spins. With the two compared states relaxed and with the full k-points, the best other state lies 0.3 meV per Ru higher.", "The ground state leaves out spin–orbit coupling, which is strong on Ru, and can change or remove the moments, and with them the order and any gap."]}}